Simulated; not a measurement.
{"formula": "SiC", "space_group": "P3m1", "property": "pair of antisites", "of": {"defect": "C and Si on each other's sites", "charge": 0}, "method": {"name": "r²SCAN supercell, relaxed in a fixed cell", "program": "dft", "known_error": "It wasn't checked against measurement; in our tests larger cells changed it by up to 0.52 eV, and may change it by more where the two atoms aren't neighbours or leave their sites."}, "notes": ["Two nearby atoms of unlike elements, from among C and Si, were exchanged in a supercell of 342 atoms that repeats every 9.2 Å, and all atoms were relaxed in the fixed cell.", "Only the neutral defect was calculated, though in a crystal with a gap a charged one may cost less.", "An element's sites are numbered in the order in which the structure lists them.", "The remaining notes are on the crystal's structure and ground state.", "The gap in r²SCAN is typically 20 to 30% too narrow, by our tests."], "values": {"energy_to_exchange_two_nearby_atoms_eV": 6.02}, "structure": {"cell": {"a": 3.078, "c": 47.85}, "sites": [["Si", "1a", 0, 0, 0], ["Si", "1a", 0, 0, 0.1053], ["Si", "1a", 0, 0, 0.2106], ["Si", "1a", 0, 0, 0.3159], ["Si", "1a", 0, 0, 0.5264], ["Si", "1a", 0, 0, 0.6842], ["Si", "1a", 0, 0, 0.8947], ["Si", "1b", "1/3", "2/3", 0.0527], ["Si", "1b", "1/3", "2/3", 0.2632], ["Si", "1b", "1/3", "2/3", 0.4211], ["Si", "1b", "1/3", "2/3", 0.6316], ["Si", "1b", "1/3", "2/3", 0.7368], ["Si", "1b", "1/3", "2/3", 0.8421], ["Si", "1c", "2/3", "1/3", 0.1579], ["Si", "1c", "2/3", "1/3", 0.3684], ["Si", "1c", "2/3", "1/3", 0.4737], ["Si", "1c", "2/3", "1/3", 0.579], ["Si", "1c", "2/3", "1/3", 0.7895], ["Si", "1c", "2/3", "1/3", 0.9474], ["C", "1a", 0, 0, 0.0395], ["C", "1a", 0, 0, 0.1447], ["C", "1a", 0, 0, 0.25], ["C", "1a", 0, 0, 0.3553], ["C", "1a", 0, 0, 0.5659], ["C", "1a", 0, 0, 0.7238], ["C", "1a", 0, 0, 0.9342], ["C", "1b", "1/3", "2/3", 0.0922], ["C", "1b", "1/3", "2/3", 0.3028], ["C", "1b", "1/3", "2/3", 0.4607], ["C", "1b", "1/3", "2/3", 0.671], ["C", "1b", "1/3", "2/3", 0.7763], ["C", "1b", "1/3", "2/3", 0.8816], ["C", "1c", "2/3", "1/3", 0.1975], ["C", "1c", "2/3", "1/3", 0.4079], ["C", "1c", "2/3", "1/3", 0.5132], ["C", "1c", "2/3", "1/3", 0.6185], ["C", "1c", "2/3", "1/3", 0.8291], ["C", "1c", "2/3", "1/3", 0.987]], "relaxed_in": "r²SCAN", "starting_structure": "a measured one from the Crystallography Open Database"}, "ground_state": {"method": "r²SCAN", "program": "dft", "energy_above_hull_meV_per_atom": 0, "magnetic_order": "none"}, "notes_on_the_results": {"notes": ["The cheapest pair is C9–Si4 (1.88 Å), whose exchange takes 6.02 eV.", "The mean distance to the atoms that were nearest to each site goes from 1.89 to 2.11 Å with Si on C9's site (1 C and 3 Si, which end at 1.85 to 2.20 Å) and from 1.88 to 1.71 Å with C on Si4's site (3 C and 1 Si, which end at 1.66 to 1.85 Å).", "The crystal's gap in r²SCAN is 2.34 eV, and the swap leaves 4.0 electrons in it, about 0.2 eV above the valence band (from 0.1 to 0.7 eV in this cell).", "A learned potential (PET-OMat) gave DFT its first guesses, and found no other low minimum by pushing the atoms around this pair, leaving aside any in which it goes back. Also relaxed: C5–Si17 (1.88 Å), at the same energy; C18–Si13 (1.88 Å), at the same energy; C19–Si1 (1.88 Å), 0.01 eV higher; C10–Si16 (1.88 Å), 0.01 eV higher; C6–Si12 (1.88 Å), 0.01 eV higher; C8–Si2 (1.88 Å), 0.01 eV higher; C14–Si3 (1.88 Å), 0.01 eV higher; C17–Si11 (1.88 Å), 0.06 eV higher; C4–Si15 (1.88 Å), 0.06 eV higher; C13–Si7 (1.88 Å), 0.06 eV higher; C16–Si5 (1.89 Å), 0.06 eV higher; C12–Si18 (1.89 Å), 0.06 eV higher; and 25 more. Further pairs were relaxed only with that potential, which puts C11–Si17 (4.75 Å), C15–Si4 (4.75 Å), C7–Si13 (4.75 Å) and 111 more higher, though it can misrank them. The relaxation kept any symmetry that the pair has, which may be all that stops its atoms from going back."]}, "run_times": {"this_property": ["Choice of a supercell: 2 s on 16 vCPUs (AMD EPYC).", "The learned potential PET-OMat, relaxations of a supercell with an antisite pair (342 atoms, 152 defect positions): 16 min on 16 vCPUs (AMD EPYC).", "r²SCAN relaxation in a fixed cell, 39 runs (342 atoms, 4 k-points): from 55 s to 2.3 min (both of those: 5 steps) on 16 vCPUs (AMD EPYC), summing to 52 min.", "r²SCAN single point, 96 runs: from 8 s (38 atoms, 81 k-points) to 3.5 min (342 atoms, 9 k-points) on 16 vCPUs (AMD EPYC), summing to 3.1 h.", "r²SCAN single point (38 atoms, 36 k-points): 13 s on 4 vCPUs (AMD EPYC).", "Together these used 68 vCPU-hours.", "Its runs, timed or not, include those on the perfect crystal."]}}